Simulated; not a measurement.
{"formula": "BaLaCuO3", "space_group": "Cmcm", "property": "Seebeck coefficient against doping and temperature", "of": {"carriers": "electrons"}, "method": {"name": "Boltzmann equation at a constant relaxation time, on HSE06's bands with spin–orbit coupling, as our own script fitted them to its levels and r²SCAN's", "program": "The DFT code and BoltzTraP2 26.3.1", "known_error": "In our only tests with gaps over 1 eV in r²SCAN, on three oxides and TiCoSb, whose gaps reach 2.2 eV, it fell short of all 14 measured coefficients, typically by a third."}, "notes": ["BoltzTraP2 interpolated the bands from 217 k-points that symmetry leaves distinct, and misses further points near the edges by about 1 meV.", "Each mass is that of one parabolic band with as many electrons and the same conductivity or Seebeck coefficient.", "While one sign of carrier conducts, the coefficient depends on how the relaxation time changes with energy, and not on its length. The second set of values has scattering in proportion to the density of states, which in doped crystals missed measurements by more, nearly always falling short, and sometimes had the wrong sign.", "The highest power factor is sought among the dopings of 10¹⁷ to 10²¹ per cm³ that give the coefficient the carriers' own sign, and leave the Fermi level within 0.5 eV of the gap.", "Doping only moves the Fermi level in the static crystal's bands, which is crude at 10²¹ per cm³. Phonon drag and polarons are left out, and whether the crystal can be so doped or so heated isn't calculated.", "The remaining notes are on the crystal's structure and ground state.", "r²SCAN binds monovalent Cu in oxides too weakly against divalent Cu and the metal, by about 0.1 eV for each Cu atom in our test against measurement. So it makes Cu₂O unstable against CuO and Cu, though the real one is stable.", "r²SCAN puts Cu's and Ag's filled d levels too high, so such a compound's gap is typically 0.8 to 1.5 eV too narrow, and can close."], "caution": "Some of these results are doubtful; see the notes after them.", "structure": {"cell": {"a": 3.969, "b": 13.533, "c": 8.491}, "sites": [["Ba", "4c", 0, 0.3051, 0.25], ["La", "4a", 0, 0, 0], ["Cu", "4c", 0, 0.6123, 0.25], ["O", "4c", 0, 0.9215, 0.25], ["O", "8f", 0, 0.3862, 0.5395]], "relaxed_in": "r²SCAN", "starting_structure": "a calculated one from the Alexandria database"}, "values": {"net_doping_per_cm3": [1e+18, 1e+19, 1e+20, 1e+21], "seebeck_coefficient_microvolt_per_K": {"300 K": [-608, -410, -212, -47], "600 K": [-668, -469, -271, -85], "900 K": [-703, -504, -306, -113]}, "seebeck_coefficient_with_scattering_by_density_of_states_microvolt_per_K": {"300 K": [-604, -405, -208, -43], "600 K": [-661, -463, -265, -80], "900 K": [-695, -497, -299, -105]}, "seebeck_coefficient_by_axis_microvolt_per_K": {"a": {"300 K": [-608, -409, -210, -45], "600 K": [-666, -468, -270, -83], "900 K": [-700, -502, -304, -110]}, "b": {"300 K": [-591, -392, -194, -25], "600 K": [-643, -445, -246, -64], "900 K": [-683, -485, -287, -114]}, "c": {"300 K": [-611, -412, -215, -50], "600 K": [-672, -473, -275, -90], "900 K": [-708, -510, -311, -119]}}, "conductivity_over_relaxation_time_1e18_per_ohm_m_s": {"300 K": [0.02, 0.2, 2.0, 18], "600 K": [0.019, 0.19, 1.9, 18], "900 K": [0.019, 0.19, 1.8, 17]}, "conductivity_over_relaxation_time_by_axis_1e18_per_ohm_m_s": {"a": {"300 K": [0.042, 0.42, 4.2, 37], "600 K": [0.04, 0.4, 3.9, 36], "900 K": [0.038, 0.38, 3.8, 35]}, "b": {"300 K": [0.00034, 0.0034, 0.033, 0.2], "600 K": [0.00028, 0.0028, 0.027, 0.19], "900 K": [0.00024, 0.0024, 0.023, 0.19]}, "c": {"300 K": [0.018, 0.18, 1.8, 17], "600 K": [0.018, 0.18, 1.8, 17], "900 K": [0.018, 0.18, 1.7, 17]}}, "fermi_level_above_the_conduction_band_bottom_eV": {"300 K": [-0.13, -0.07, 0.0, 0.15], "600 K": [-0.3, -0.18, -0.05, 0.15], "900 K": [-0.48, -0.3, -0.12, 0.14]}, "conductivity_mass_in_electron_masses": {"300 K": [1.4, 1.4, 1.4, 1.6], "600 K": [1.5, 1.5, 1.5, 1.6], "900 K": [1.5, 1.5, 1.5, 1.6]}, "seebeck_mass_in_electron_masses": {"300 K": [2.4, 2.4, 2.3, 1.6], "600 K": [1.9, 1.9, 1.9, 1.5], "900 K": [1.7, 1.7, 1.7, 1.4]}, "highest_power_factor_over_relaxation_time_1e10_W_per_m_K2_s": {"300 K": 9.4, "600 K": 18, "900 K": 26}, "doping_at_that_power_factor_per_cm3": {"300 K": 2e+20, "600 K": 3e+20, "900 K": 5e+20}, "seebeck_coefficient_at_that_power_factor_microvolt_per_K": {"300 K": -169, "600 K": -170, "900 K": -172}, "gap_of_these_bands_eV": 3.77}, "ground_state": {"method": "r²SCAN", "program": "dft", "energy_above_hull_meV_per_atom": 41, "magnetic_order": "none"}, "notes_on_the_results": {"notes": ["The bands are r²SCAN's, corrected by a fit to HSE06's own levels at 53 k-points. Near the edges the fit misses a point that is left out of it by about 15 meV, on average.", "The bands have a gap of 3.77 eV, against a gap of 2.60 eV in r²SCAN with spin–orbit coupling. HSE06 places f bands only roughly, so these results would be unreliable if the narrow f bands of La lay near a band edge, which this calculation doesn't tell.", "Within 0.3 eV of their bottom, the conduction bands have minima at the zone-boundary point k = (0.5, 0.5, 0) (one valley). Here k is in the reciprocal axes of the conventional cell. Near the valence band's top the fit misses one of HSE06's own levels by 77 meV. Valleys with a barrier of under 15 meV between them count as one.", "The values without an axis are for grains of all orientations side by side. It can conduct under 5% as well along b as it does at best, so the coefficient there is of little use."]}, "run_times": {"this_property": ["r²SCAN+SOC single point with band energies, 7 runs (12 atoms, 48 k-points): from 10 s (bands at 3 k-points) to 55 s (bands at 93 k-points) on 16 vCPUs (Intel Xeon), summing to 3.5 min.", "Gaussian-process model of a hybrid's correction to the bands, 4 runs: 2 to 3 s each on 4 vCPUs (AMD EPYC), summing to 9 s.", "HSE06+SOC single point with band energies, 3 runs (12 atoms, 24 k-points, light settings): from 2.1 min (bands at 12 k-points) to 5.5 min (bands at 18 k-points) on 16 vCPUs (Intel Xeon), summing to 10 min.", "BoltzTraP2, band interpolation and Boltzmann transport (12 atoms, 11 bands, 217 irreducible k-points): 8 s on 4 vCPUs (AMD EPYC).", "BoltzTraP2, band interpolation and search for valleys (12 atoms, 11 bands, 217 irreducible k-points): 4 s on 4 vCPUs (AMD EPYC).", "Together these used 3.6 vCPU-hours."]}}